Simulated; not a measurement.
{"formula": "K2Ni3S4", "space_group": "Fddd", "property": "infrared spectrum", "method": {"name": "r²SCAN, from the harmonic vibrations at Γ and the Born charges", "program": "dft", "known_error": "In our tests of r²SCAN on 200 measured infrared and Raman lines of 41 crystals, half of the frequencies were within 1.6% and nine in ten within 7%, soft ones worst, but no intensity was compared with a measurement."}, "notes": ["By symmetry, the optical modes are 5Ag + 6B1g + 8B2g + 8B3g, seen in Raman spectra alone; 5B1u + 7B2u + 7B3u, seen in infrared spectra alone; and 5Au, seen in neither.", "Only a few kinds of bond are examined in naming a mode's motion, so it may also stretch others.", "The lines are at their harmonic, transverse frequencies. Stability away from Γ wasn't calculated. Intensities are areas, averaged over directions and for a mole of the formula as it's written. A relative one has the largest as 100, and is null where symmetry forbids the line. Brackets give the direction of the field that is absorbed. Only the main shares of the kinetic energy are given."], "caution": "Some of these results are doubtful; see the notes after them.", "values": {"infrared_active_lines": 19, "strongest_line_cm-1": 109, "its_intensity_km_per_mol": 124, "total_intensity_km_per_mol": 501, "highest_polar_longitudinal_frequency_cm-1": 367, "lines": [{"frequency_cm-1": 26, "symmetry": "B3g", "relative_intensity": null, "raman_active": true, "kinetic_energy": "Ni 47%, S 33%, K 21%"}, {"frequency_cm-1": 31, "symmetry": "B2g", "relative_intensity": null, "raman_active": true, "kinetic_energy": "Ni 51%, S 36%"}, {"frequency_cm-1": 53, "symmetry": "B1g", "relative_intensity": null, "raman_active": true, "kinetic_energy": "Ni 57%, S 38%"}, {"frequency_cm-1": 88, "symmetry": "B2g", "relative_intensity": null, "raman_active": true, "kinetic_energy": "K 93%"}, {"frequency_cm-1": 89, "symmetry": "B3u (∥ a)", "relative_intensity": 1, "raman_active": false, "kinetic_energy": "K 99%"}, {"frequency_cm-1": 93, "symmetry": "B1u (∥ c)", "relative_intensity": 87, "raman_active": false, "kinetic_energy": "K 79%"}, {"frequency_cm-1": 93, "symmetry": "B2u (∥ b)", "relative_intensity": 3, "raman_active": false, "kinetic_energy": "K 99%"}, {"frequency_cm-1": 94, "symmetry": "B3g", "relative_intensity": null, "raman_active": true, "kinetic_energy": "K 85%"}, {"frequency_cm-1": 103, "symmetry": "B2u (∥ b)", "relative_intensity": 90, "raman_active": false, "kinetic_energy": "K 80%"}, {"frequency_cm-1": 105, "symmetry": "B1g", "relative_intensity": null, "raman_active": true, "kinetic_energy": "K 95%"}, {"frequency_cm-1": 109, "symmetry": "B3u (∥ a)", "relative_intensity": 100, "raman_active": false, "kinetic_energy": "K 79%"}, {"frequency_cm-1": 115, "symmetry": "Ag", "relative_intensity": null, "raman_active": true, "kinetic_energy": "K 100%"}, {"frequency_cm-1": 120, "symmetry": "B3g", "relative_intensity": null, "raman_active": true, "kinetic_energy": "K 93%"}, {"frequency_cm-1": 120, "symmetry": "Au", "relative_intensity": null, "raman_active": false, "kinetic_energy": "K 99%"}, {"frequency_cm-1": 121, "symmetry": "B2g", "relative_intensity": null, "raman_active": true, "kinetic_energy": "K 93%"}, {"frequency_cm-1": 130, "symmetry": "B3u (∥ a)", "relative_intensity": 0, "raman_active": false, "kinetic_energy": "Ni 100%"}, {"frequency_cm-1": 130, "symmetry": "B3g", "relative_intensity": null, "raman_active": true, "kinetic_energy": "Ni 99%"}, {"frequency_cm-1": 164, "symmetry": "Au", "relative_intensity": null, "raman_active": false, "kinetic_energy": "S 50%, Ni 49%"}, {"frequency_cm-1": 164, "symmetry": "B1g", "relative_intensity": null, "raman_active": true, "kinetic_energy": "Ni 50%, S 50%"}, {"frequency_cm-1": 166, "symmetry": "Ag", "relative_intensity": null, "raman_active": true, "kinetic_energy": "Ni 50%, S 50%"}, {"frequency_cm-1": 166, "symmetry": "B1u (∥ c)", "relative_intensity": 0, "raman_active": false, "kinetic_energy": "Ni 50%, S 50%"}, {"frequency_cm-1": 179, "symmetry": "B2u (∥ b)", "relative_intensity": 0, "raman_active": false, "kinetic_energy": "Ni 84%, S 16%"}, {"frequency_cm-1": 179, "symmetry": "B2g", "relative_intensity": null, "raman_active": true, "kinetic_energy": "Ni 83%, S 16%"}, {"frequency_cm-1": 179, "symmetry": "B3u (∥ a)", "relative_intensity": 0, "raman_active": false, "kinetic_energy": "Ni 84%, S 16%"}, {"frequency_cm-1": 180, "symmetry": "B3g", "relative_intensity": null, "raman_active": true, "kinetic_energy": "Ni 83%, S 16%"}, {"frequency_cm-1": 222, "symmetry": "B2u (∥ b)", "relative_intensity": 0, "raman_active": false, "kinetic_energy": "S 58%, Ni 42%"}, {"frequency_cm-1": 224, "symmetry": "B2g", "relative_intensity": null, "raman_active": true, "kinetic_energy": "S 57%, Ni 42%"}, {"frequency_cm-1": 241, "symmetry": "B3u (∥ a)", "relative_intensity": 0, "raman_active": false, "kinetic_energy": "S 99%"}, {"frequency_cm-1": 242, "symmetry": "B3g", "relative_intensity": null, "raman_active": true, "kinetic_energy": "S 99%"}, {"frequency_cm-1": 243, "symmetry": "B2u (∥ b)", "relative_intensity": 0, "raman_active": false, "kinetic_energy": "S 99%"}, {"frequency_cm-1": 244, "symmetry": "B2g", "relative_intensity": null, "raman_active": true, "kinetic_energy": "S 98%"}, {"frequency_cm-1": 293, "symmetry": "Ag", "relative_intensity": null, "raman_active": true, "kinetic_energy": "S 97%", "motion": "stretches Ni–S"}, {"frequency_cm-1": 294, "symmetry": "Au", "relative_intensity": null, "raman_active": false, "kinetic_energy": "S 98%", "motion": "stretches Ni–S"}, {"frequency_cm-1": 295, "symmetry": "B1u (∥ c)", "relative_intensity": 0, "raman_active": false, "kinetic_energy": "S 96%", "motion": "stretches Ni–S"}, {"frequency_cm-1": 295, "symmetry": "B1g", "relative_intensity": null, "raman_active": true, "kinetic_energy": "S 91%", "motion": "stretches Ni–S"}, {"frequency_cm-1": 299, "symmetry": "B3u (∥ a)", "relative_intensity": 2, "raman_active": false, "kinetic_energy": "S 100%", "motion": "stretches Ni–S"}, {"frequency_cm-1": 301, "symmetry": "B3g", "relative_intensity": null, "raman_active": true, "kinetic_energy": "S 100%", "motion": "stretches Ni–S"}, {"frequency_cm-1": 304, "symmetry": "B1u (∥ c)", "relative_intensity": 0, "raman_active": false, "kinetic_energy": "S 55%, Ni 45%", "motion": "stretches Ni–S"}, {"frequency_cm-1": 305, "symmetry": "B1g", "relative_intensity": null, "raman_active": true, "kinetic_energy": "S 59%, Ni 41%", "motion": "stretches Ni–S"}, {"frequency_cm-1": 309, "symmetry": "Au", "relative_intensity": null, "raman_active": false, "kinetic_energy": "S 51%, Ni 49%", "motion": "stretches Ni–S"}, {"frequency_cm-1": 310, "symmetry": "Ag", "relative_intensity": null, "raman_active": true, "kinetic_energy": "S 53%, Ni 47%", "motion": "stretches Ni–S"}, {"frequency_cm-1": 345, "symmetry": "B1u (∥ c)", "relative_intensity": 59, "raman_active": false, "kinetic_energy": "S 57%, Ni 43%", "motion": "stretches Ni–S"}, {"frequency_cm-1": 348, "symmetry": "B2u (∥ b)", "relative_intensity": 31, "raman_active": false, "kinetic_energy": "Ni 58%, S 42%", "motion": "stretches Ni–S"}, {"frequency_cm-1": 348, "symmetry": "B2g", "relative_intensity": null, "raman_active": true, "kinetic_energy": "Ni 58%, S 42%", "motion": "stretches Ni–S"}, {"frequency_cm-1": 350, "symmetry": "B3u (∥ a)", "relative_intensity": 30, "raman_active": false, "kinetic_energy": "Ni 58%, S 42%", "motion": "stretches Ni–S"}, {"frequency_cm-1": 351, "symmetry": "B3g", "relative_intensity": null, "raman_active": true, "kinetic_energy": "Ni 57%, S 42%", "motion": "stretches Ni–S"}, {"frequency_cm-1": 353, "symmetry": "B1g", "relative_intensity": null, "raman_active": true, "kinetic_energy": "S 60%, Ni 40%", "motion": "stretches Ni–S"}, {"frequency_cm-1": 367, "symmetry": "B2u (∥ b)", "relative_intensity": 0, "raman_active": false, "kinetic_energy": "Ni 58%, S 42%", "motion": "stretches Ni–S"}, {"frequency_cm-1": 370, "symmetry": "B2g", "relative_intensity": null, "raman_active": true, "kinetic_energy": "Ni 57%, S 43%", "motion": "stretches Ni–S"}, {"frequency_cm-1": 377, "symmetry": "Au", "relative_intensity": null, "raman_active": false, "kinetic_energy": "S 100%", "motion": "stretches Ni–S"}, {"frequency_cm-1": 378, "symmetry": "Ag", "relative_intensity": null, "raman_active": true, "kinetic_energy": "S 100%", "motion": "stretches Ni–S"}]}, "structure": {"origin_choice": 2, "cell": {"a": 5.717, "b": 10.016, "c": 26.219}, "sites": [["K", "16g", 0.125, 0.125, 0.5458], ["Ni", "8a", 0.125, 0.125, 0.125], ["Ni", "16g", 0.125, 0.125, 0.3744], ["S", "32h", 0.121, 0.2912, 0.0699]], "relaxed_in": "r²SCAN", "starting_structure": "a measured one from the Crystallography Open Database"}, "ground_state": {"method": "r²SCAN", "program": "dft", "energy_above_hull_meV_per_atom": 0, "magnetic_order": "none"}, "notes_on_the_results": {"notes": ["The second strongest line, at 103 cm⁻¹, is 90% as strong as the strongest, so a small error could make them change places.", "The Born charges, as means over directions and each element's atoms, are 1.37 for K, 0.07 for Ni and −0.73 for S. A line's dipole needn't follow from the mean Born charges, since their principal values run from −0.44 to 0.34 for Ni.", "The remaining notes are on the crystal's structure and ground state.", "At its size, the gap in r²SCAN is typically 20 to 40% too narrow, by our tests, and can be under half the real one."]}, "run_times": {"this_property": ["r²SCAN DFPT Γ-point phonons, permittivity and Born charges with their ground state (18 atoms, 72 k-points, further k-points of its own for the field's response): 3.1 min on 16 vCPUs (Intel Xeon)."]}}